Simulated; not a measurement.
{"formula": "Sr2Si", "space_group": "Pnma", "property": "point defect", "of": {"defect": "B on Si's site"}, "method": {"name": "HSE06 supercell at one k-point, with the atoms held where r²SCAN left them after a search in PBEsol, and corrected for its size", "program": "VASP 6.6.1, with our DFT code for the band gap and the permittivities, and pydefect 0.10.1 for the correction", "known_error": "Only two deep acceptors' levels were checked, which were 0.06 and 0.13 eV deeper than measured."}, "notes": ["Charges from +3 to −1 were calculated, in a supercell of 48 atoms whose images lie 12.6 Å apart. There, at one mean-value k-point, away from Γ, VASP relaxed 20 defect structures with PBEsol, and then, with r²SCAN, the best at each charge that the defect held. A relaxation stops, often at its first step in the second functional, once it is predicted to gain under 4 meV more in the first or 8 meV in the second, and that gain is counted. One that runs out of steps may have up to 50 meV left. The size correction (after Kumagai and Oba) uses a static permittivity of 22 to 26 by axis."], "caution": "Some of these results are doubtful; see the notes after them.", "structure": {"cell": {"a": 8.132, "b": 5.142, "c": 9.58}, "sites": [["Sr", "4c", 0.0187, 0.25, 0.1739], ["Sr", "4c", 0.1506, 0.25, 0.5785], ["Si", "4c", 0.2532, 0.25, 0.8985]], "relaxed_in": "r²SCAN", "starting_structure": "a measured one from the Crystallography Open Database"}, "values": {"host_band_gap_eV": 0.82, "stable_charges": [2, 0, -1], "further_charges_may_be_stable": true, "transition_levels": [{"charges": "+2/0", "above_valence_band_eV": 0.43, "below_conduction_band_eV": 0.39}, {"charges": "0/-1", "above_valence_band_eV": 0.61, "below_conduction_band_eV": 0.2}]}, "ground_state": {"method": "r²SCAN", "program": "our DFT code", "energy_above_hull_meV_per_atom": 0, "magnetic_order": "none"}, "notes_on_the_results": {"notes": ["VASP then ran HSE06 on five of the defect's structures and on the perfect cell, with the atoms held. Those are the states that were stable in r²SCAN or might become so, and the hybrid hasn't tested any other charge. The valence-band top is the perfect cell's highest level, moved by r²SCAN's step from its k-point to the true top, and the gap of 0.8 eV is HSE06's by our DFT code.", "A charge of +3 isn't counted, since its last carriers may belong to the host, and stay near the defect only in so small a cell. But it may be a real state of the defect.", "As the Fermi level rises through the gap, the defect's charge seems to go from +3 to +2, then 0, then −1. (+3/+2) isn't settled, and came out 0.14 eV above the valence-band top and 0.68 eV below the conduction-band bottom. (+2/0) lies 0.43 eV above the valence-band top and 0.39 eV below the conduction-band bottom. It takes more than one electron at once (negative U), and there the charge +1 lies 0.10 eV higher. (0/−1) lies 0.61 eV above the valence-band top and 0.20 eV below the conduction-band bottom.", "Counting from the valence-band top, the study from r²SCAN's energies, in the same gap, has (+2/0) at 0.46 eV; (0/−1) at 0.70 eV.", "At a charge of −1, it has 7 Sr at 2.94 to 3.39 Å, where Si had 9 Sr at 3.18 to 3.83 Å (of which 2 Sr are now 4.11 Å away). At a charge of 0, with one unpaired electron and 60% of the atoms' spin on one B, it has 7 Sr at 2.95 to 3.47 Å, where Si had 9 Sr at 3.18 to 3.83 Å (of which 2 Sr are now 4.11 Å away). At a charge of +2, with one unpaired electron and 37% of the atoms' spin on one B, it has 1 Si at 1.93 Å and 4 Sr at 2.85 to 3.00 Å, where Si had 9 Sr at 3.18 to 3.83 Å (of which 5 Sr are now 5.33 to 5.78 Å away), and lies 3.5 Å off the site. At a charge of +3, it has 1 Si at 1.90 Å and 4 Sr at 2.88 to 3.08 Å, where Si had 9 Sr at 3.18 to 3.83 Å (of which 5 Sr are now 5.36 to 5.82 Å away), and lies 3.6 Å off the site.", "That near the valence-band top, and at so high a charge, (+3/+2) may not lie in the gap at all, given the error of the correction for the cell's size.", "No charge more positive than +3 was calculated, though it may reach one, so a level may be missing. At a charge of +2 and +3 it has moved so far that it is really an interstitial beside a vacancy. Only the nearest neighbours are listed, so longer bonds may be left out.", "The remaining notes are on the crystal's structure and ground state.", "At its size, the gap in r²SCAN is typically 20 to 40% too narrow, by our tests, and can be under half the real one."]}, "run_times": {"this_property": ["Our DFT code, r²SCAN single point (12 atoms, 24 k-points): 4 s on 4 vCPUs (Intel Xeon 6975P-C).", "Our DFT code, HSE06 single point with band energies (12 atoms, 54 k-points, bands at 3 k-points): 86 s on 32 vCPUs (AMD EPYC).", "Our DFT code, r²SCAN single point with band energies (12 atoms, 54 k-points, bands at 4 k-points): 6 s on 4 vCPUs (AMD EPYC 9R45).", "Our DFT code, r²SCAN DFPT Γ-point phonons, permittivity and Born charges with their ground state (12 atoms, 108 k-points, further k-points of its own for the field's response): 5.6 min on 4 vCPUs (Intel Xeon 6975P-C).", "pydefect, finite-size charge corrections, 25 runs: 2 to 3 s each on 4 vCPUs (AMD EPYC), summing to 59 s.", "Its runs, timed or not, include those on the perfect crystal, and the semilocal search for the defect's structures."]}}